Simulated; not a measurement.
{"formula": "Sr4Zr4O11", "space_group": "P1", "property": "refractive index and optical absorption", "method": {"name": "r²SCAN by independent particles, moved to HSE06's gap, without excitons, local fields, phonons or spin–orbit coupling", "program": "dft", "known_error": "In our tests on 54 crystals with direct gaps over 1.2 eV, it missed the refractive index measured below the gap by 3% on average, while Abbe numbers were about a quarter too high, and absorption near the edge was often only half the measured."}, "notes": ["The onsets share the error of HSE06's gap. In our tests on 150 semiconductors to which it gave 1 to 4 eV, HSE06 missed the measured gap by 0.3 eV on average, and was up to about 1 eV too narrow in ionic ones.", "Coordinates of k are in the reciprocal axes of the conventional cell."], "caution": "Some of these results are doubtful; see the notes after them.", "structure": {"cell": {"a": 5.814, "b": 5.828, "c": 8.22, "alpha": 89.85, "beta": 89.99, "gamma": 90.02}, "sites": [["Sr", "1a", 0, 0, 0], ["Sr", "1a", 0.0069, 0.0442, 0.499], ["Sr", "1a", 0.5013, 0.5521, 0.4999], ["Sr", "1a", 0.5124, 0.4985, 0.0065], ["Zr", "1a", 0.0032, 0.5232, 0.7533], ["Zr", "1a", 0.0079, 0.5227, 0.2521], ["Zr", "1a", 0.5043, 0.0225, 0.7543], ["Zr", "1a", 0.5052, 0.0242, 0.253], ["O", "1a", 0.0782, 0.5422, 0.0039], ["O", "1a", 0.2235, 0.8064, 0.2934], ["O", "1a", 0.2296, 0.7948, 0.7117], ["O", "1a", 0.2938, 0.31, 0.289], ["O", "1a", 0.4327, 0.0345, 0.0045], ["O", "1a", 0.5735, 0.014, 0.5061], ["O", "1a", 0.7272, 0.7453, 0.7972], ["O", "1a", 0.7224, 0.7385, 0.2227], ["O", "1a", 0.7749, 0.2488, 0.7937], ["O", "1a", 0.7926, 0.2374, 0.2154], ["O", "1a", 0.9391, 0.5, 0.5057]], "relaxed_in": "r²SCAN", "starting_structure": "a calculated one from the Open Quantum Materials Database"}, "values": {"refractive_index_at_long_wavelengths": 2.28, "electronic_permittivity": 5.18, "refractive_index_at_589_nm": 1.99, "refractive_index_at_589_nm_by_polarisation": {"at 40° from a": 1.62, "at 9° from c": 1.98, "at 41° from b": 2.31}, "birefringence_at_long_wavelengths": 0.117, "birefringence_at_589_nm": 0.696, "abbe_number": null, "onset_of_direct_absorption_at_1_per_μm_eV": 1.32, "onset_above_band_gap_eV": 0.16, "onset_of_direct_absorption_at_10_per_μm_eV": 1.72, "direct_absorption_at_589_nm_per_μm": 7.3, "efficiency_of_an_ideal_solar_cell_0.5_μm_thick_by_direct_absorption_percent": 27.9}, "ground_state": {"method": "r²SCAN", "program": "dft", "energy_above_hull_meV_per_atom": 58, "magnetic_order": "none"}, "notes_on_the_results": {"notes": ["Every transition is moved up by 0.58 eV, which makes the least direct gap 1.28 eV, as in HSE06. The band gap in HSE06 is 1.16 eV, and without phonons nothing is absorbed between the two.", "The transition across r²SCAN's least direct gap, at a point near k = (0.29, −0.26, 0.01), is weak: its Kane energy 2|p|²/m is 0.09 eV, as a mean over polarisations. The first transition at that point whose mean Kane energy is 1 eV or more lies 2.69 eV higher.", "Some polarisation reaches 1 per μm at 1.28 eV, and at 1.45 eV all of them do, a spread of 0.17 eV. The first polarisation lies at 42° from a and the last at 37° from b, 89° apart.", "Up to 8 eV, the mean ε₂, smoothed, has peaks of 2.7 at 1.8 eV, 1.0 at 3.3 eV, 2.4 at 4.0 eV and 5.0 at 6.9 eV.", "Light of 589 nm lies above the direct gap, so the index there is the real part of a complex one, which we haven't tested and which can change fast with the wavelength. The mean index rises by 0.0133 from 656 to 486 nm, for an Abbe number of 74.0, which doesn't count, since the crystal absorbs at or near those wavelengths.", "Sunlight (AM1.5G) offers 42.0 mA/cm² above the band gap of 1.16 eV, of which a film 500 nm thick on a mirror, with no reflection at its front, absorbs 35.3 by direct transitions. With only the radiative loss of a perfect absorber with that gap, a film's efficiency would be 27.9%.", "The remaining notes are on the crystal's structure and ground state.", "At its size, the gap in r²SCAN is typically 20 to 40% too narrow, by our tests, and can be under half the real one."]}, "run_times": {"this_property": ["HSE06 single point with band energies (19 atoms, 60 k-points, bands at 9 k-points): 82 s on 16 vCPUs (AMD EPYC).", "r²SCAN single point with independent-particle optics, 2 runs (19 atoms, 108 k-points): 26 s (1 k-point for the optics, 65 empty bands) and 9.4 min (99 empty bands) on 16 vCPUs (AMD EPYC).", "Together these used 3.0 vCPU-hours."]}}